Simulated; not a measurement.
{"formula": "YSc2B6", "space_group": "P6/mmm", "property": "electric field gradients and quadrupole couplings", "method": {"name": "r²SCAN", "program": "dft", "known_error": "In our tests on 74 crystals, 83 quadrupole couplings of various elements lay typically 10% from the measured ones, and within 25% four times in five, though small ones can be far off."}, "notes": ["The gradients are for atoms at rest. Vzz is the tensor's principal value of largest size. A coupling is the size of eQVzz/h, for the isotope's tabulated quadrupole moment Q (Stone, IAEA, INDC(NDS)-0833, 2021)."], "caution": "Some of these results are doubtful; see the notes after them.", "structure": {"cell": {"a": 5.542, "c": 3.65}, "sites": [["Y", "1a", 0, 0, 0], ["Sc", "2c", "1/3", "2/3", 0], ["B", "6k", 0.3391, 0, 0.5]], "relaxed_in": "r²SCAN", "starting_structure": "a calculated one from the Alexandria database"}, "values": {"sites": {"Y": {"Vzz_1e21_V_per_m2": 0.3, "asymmetry": 0.0}, "Sc": {"Vzz_1e21_V_per_m2": 1.04, "asymmetry": 0.0, "isotope": "45Sc", "quadrupole_coupling_size_MHz": 5.51, "highest_NQR_line_MHz": 1.18}, "B": {"Vzz_1e21_V_per_m2": -0.51, "asymmetry": 0.9, "Vzz_axis": "at right angles to c (towards a neighbouring B)", "isotope": "11B", "quadrupole_coupling_size_MHz": 0.498, "highest_NQR_line_MHz": 0.281}}}, "ground_state": {"method": "r²SCAN", "program": "dft", "energy_above_hull_meV_per_atom": 31, "magnetic_order": "none"}, "notes_on_the_results": {"notes": ["By Löwdin's projections, B's p orbital along the axis of Vzz holds 0.88 electrons, and the two across it 0.87 each on average. These counts move charge from anions to cations, so they compare only between sites with like neighbours, and to about 0.03 electron. In our tests an imbalance of under 0.2 electron followed the gradient poorly.", "At Y and Sc, a coarser mesh of k-points may change the gradient by up to a quarter, or by 0.04 × 10²¹ V/m² where it is small.", "Where the asymmetry is near 1, Vzz's sign and axis say little."]}, "run_times": {"this_property": ["r²SCAN single point with electric field gradients (9 atoms, 4,950 k-points): 8 s on 16 vCPUs (Intel Xeon).", "r²SCAN single point with electric field gradients (9 atoms, 2,448 k-points): 7 s on 4 vCPUs (AMD EPYC).", "r²SCAN single point (9 atoms, 1,134 k-points): 6 s on 4 vCPUs (AMD EPYC).", "Together these used 3.0 vCPU-minutes."]}}